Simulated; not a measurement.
{"formula": "GeSiS4", "space_group": "I-4", "property": "point defect", "of": {"defect": "Sb on Ge's site"}, "method": {"name": "HSE06 supercell at one k-point, with the atoms held where r²SCAN left them after a search in PBEsol, and corrected for its size", "program": "VASP 6.6.1, with our DFT code for the band gap and the permittivities, and pydefect 0.10.1 for the correction", "known_error": "Twenty donors' levels were 0.13 eV from measured ones on average, but the eight deeper than 0.1 eV were 0.3 off and the worst 1.2."}, "notes": ["Charges from +1 to −1 were calculated, in a supercell of 48 atoms whose images lie 11.2 Å apart. There, at one mean-value k-point, away from Γ, VASP relaxed eight defect structures with PBEsol, and then, with r²SCAN, the best at each charge that the defect held. A relaxation stops, often at its first step in the second functional, once it is predicted to gain under 4 meV more in the first or 8 meV in the second, and that gain is counted. One that runs out of steps may have up to 50 meV left. The size correction (after Kumagai and Oba) uses a static permittivity of 7.2 to 8.6 by axis.", "Only the nearest neighbours are listed, so longer bonds may be left out.", "The remaining notes are on the crystal's structure and ground state.", "The gap in r²SCAN is typically 20 to 30% too narrow, by our tests."], "caution": "Some of these results are doubtful; see the notes after them.", "values": {"host_band_gap_eV": 3.58, "stable_charges": [1, 0, -1], "transition_levels": [{"charges": "+1/0", "above_valence_band_eV": 1.94, "below_conduction_band_eV": 1.64}, {"charges": "0/-1", "above_valence_band_eV": 2.15, "below_conduction_band_eV": 1.43}]}, "structure": {"cell": {"a": 5.616, "c": 8.853}, "sites": [["Ge", "2a", 0, 0, 0], ["Si", "2c", 0, 0.5, 0.25], ["S", "8g", 0.223, 0.2591, 0.1288]], "relaxed_in": "r²SCAN", "starting_structure": "a calculated one from the Alexandria database"}, "ground_state": {"method": "r²SCAN", "program": "our DFT code", "energy_above_hull_meV_per_atom": 9, "magnetic_order": "none"}, "notes_on_the_results": {"notes": ["VASP then ran HSE06 on three of the defect's structures and on the perfect cell, with the atoms held. Those are the states that were stable in r²SCAN or might become so, and the hybrid hasn't tested any other charge. The valence-band top is the perfect cell's highest level, moved by r²SCAN's step from its k-point to the true top, and the gap of 3.6 eV is HSE06's by our DFT code.", "As the Fermi level rises through the gap, the defect's charge goes from +1 to 0, then −1. (+1/0) lies 1.94 eV above the valence-band top and 1.64 eV below the conduction-band bottom. (0/−1) lies 2.15 eV above the valence-band top and 1.43 eV below the conduction-band bottom.", "Counting from the valence-band top, the study from r²SCAN's energies, in the same gap, has (+1/0) at 1.82 eV; (0/−1) at 2.15 eV.", "At a charge of +1, it has 4 S at 2.38 Å, where Ge had 4 S at 2.23 Å. At a charge of 0, with one unpaired electron and 76% of the atoms' spin on two S and one Sb, it has 4 S at 2.46 to 2.53 Å, where Ge had 4 S at 2.23 Å, and lies 0.3 Å off the site. At a charge of −1, it has 4 S at 2.53 to 2.67 Å, where Ge had 4 S at 2.23 Å, and lies 0.6 Å off the site, and 2 S atoms have moved 0.7 Å away from the defect's site.", "The charge 0 is stable by only 0.10 eV, which is within this method's error, so it may not be stable at all. HSE06 often makes so wide a gap too narrow, by a few tenths of an eV or, in the widest, by over 2 eV, so levels may lie further from one edge or both than is given, and one just inside the true gap may be missed."]}, "run_times": {"this_property": ["Our DFT code, r²SCAN single point (6 atoms, 4×4×4 k-mesh): 13 s on 4 vCPUs (AMD EPYC 7571).", "Our DFT code, HSE06 single point with band energies (6 atoms, 4×4×4 k-mesh, bands at 2 k-points): 17 s on 16 vCPUs (AMD EPYC).", "Our DFT code, r²SCAN single point with band energies (6 atoms, 5×5×5 k-mesh, bands at 4 k-points): 7 s on 4 vCPUs (AMD EPYC).", "Our DFT code, r²SCAN DFPT Γ-point phonons, permittivity and Born charges with their ground state (6 atoms, 4×4×4 k-mesh, further k-points of its own for the field's response): 29 s on 4 vCPUs (Intel Xeon Platinum 8488C).", "pydefect, finite-size charge corrections, 9 runs: 2 s each on 4 vCPUs, summing to 18 s.", "Its runs, timed or not, include those on the perfect crystal, and the semilocal search for the defect's structures."]}}